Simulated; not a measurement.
{"formula": "Ta5Si3", "space_group": "I4/mcm", "property": "a calculation that gave no result", "of": {"calculation": "the Boltzmann equation for a metal", "settings": {"spin-orbit": true, "functional": "PBEsol"}}, "method": {"name": "An attempt at harmonic phonons and their coupling to the electrons by linear response in PBEsol, with spin–orbit coupling, and then at the Boltzmann equation", "program": "dft"}, "caution": "The crystal's structure or ground state is in some doubt; see the notes after the results.", "structure": {"cell": {"a": 6.528, "c": 11.855}, "sites": [["Ta", "4c", 0, 0, 0], ["Ta", "16l", 0.1651, 0.6651, 0.1499], ["Si", "4a", 0, 0, 0.25], ["Si", "8h", 0.3704, 0.8704, 0]], "relaxed_in": "r²SCAN", "starting_structure": "a measured one from the Crystallography Open Database"}, "ground_state": {"method": "r²SCAN", "program": "dft", "energy_above_hull_meV_per_atom": 0, "magnetic_order": "none"}, "notes_on_the_results": {"notes": ["No value is given. The calculation needed more memory than a run is given here. For the linear response, the crystal was first relaxed again in PBEsol, where its volume is 1.1% smaller. The second relaxation has no spin–orbit coupling.", "The remaining notes are on the crystal's structure and ground state.", "Learned potentials relaxed some other structures of this formula and put them higher, and DFT didn't calculate them, so one may still be lower."]}, "run_times": {"this_calculation": ["PBEsol single point, 2 runs (16 atoms): 6 s (36 k-points) and 17 s (432 k-points) on 4 vCPUs (AMD EPYC).", "PBEsol relaxation (16 atoms, 144 k-points, 5 steps): 13 s on 4 vCPUs (AMD EPYC).", "PBEsol+SOC DFPT electron–phonon coupling with its ground state, Boltzmann resistivity and Eliashberg equations, out of memory (16 atoms, 243 k-points, 9-point q-mesh): 7.7 h on 60 vCPUs (Intel Xeon).", "PBEsol+SOC DFPT electron–phonon coupling with its ground state, Boltzmann resistivity and Eliashberg equations, out of memory (16 atoms, 243 k-points, 9-point q-mesh): 5.8 h on 60 vCPUs (AMD EPYC).", "Together these used 810 vCPU-hours."]}}